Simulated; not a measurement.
{"step": "AlH(CH3)2* + TiF4* → AlH(CH3)2F* + TiF3*", "face": "Al₃Ti(110)", "about": "Part of a network of reactions for the thermal atomic layer deposition of Al3Ti on itself. The slab was cut from the crystal at rev-vdW-DF2's lattice (a = 3.833, c = 8.610 Å), and is 8.1 Å thick, with its lowest 57% of atoms held and Al outermost. In rev-vdW-DF2 it had the lowest surface energy of 23 endings of 9 low-index faces that aren't polar, each in its smallest cell, at chemical potentials midway between those of the film's equilibria with its two neighbouring solids. In rev-vdW-DF2's tests of this slab with Cl, CO and an adatom, a finer k-mesh than the energies' moved an energy of adsorption by up to 0.03 eV (1.9%), a wider cell (where the site was the same) by 0.007 eV (0.5%), and more held layers by 0.07 eV (4.5%), where the percentages are of those energies' mean size.", "method": "Plane-wave PAW DFT in our DFT code. rev-vdW-DF2 made the structures and vibrations, from starts that learned potentials proposed, and r²SCAN+rVV10, optB88-vdW and RPBE are single points on those structures. optB88-vdW is close kin to rev-vdW-DF2, so their agreement shows little, and RPBE has no dispersion, so it binds large fragments too weakly. A star marks what is adsorbed. Each fragment is alone in its cell on a clean face, where a film that grows is crowded and rough. Energies are electronic, with no zero-point energy unless they say so. The slab is Al66Ti18, with its lowest 48 atoms held, in a cell of 1.40 nm² by 25 Å, with a dipole correction. Its k-mesh is 2×2 shifted for structures and 3×3 shifted for energies, which are extrapolated from a Gaussian smearing of 0.2 eV. Each energy had a search for lower electronic states. rev-vdW-DF2's also tested for a magnet, and the other methods have spin only where it found one. Wavenumbers are with the slab held still, so by the reduced mass the stretch of a bond to one of its atoms is too low, by up to about half where that atom is much the lighter. Reactants and products are each at their lowest found, and apart, from runs that aren't among those timed here. For a metal complex that any cycle doses, a whole silane, H2, O2, O3 and N2O, that is only among the forms in which it lands from the gas. Atoms count as bonded within 1.22 times the sum of their covalent radii plus 0.1 Å, and hollows of different stacking aren't told apart.", "search": "The learned potential PET-MAD began 18 scans and 40 guesses with the bonds half made, and refined the lowest, which it also tried at 24 other places. Another learned potential climbed from 32 copies of the lowest tops. DFT tried 3 of the lowest paths, and a lower one may exist. Moves between sites and conformers are taken to be faster than the step. One calculator jumped between all these structures, which is the likely cause of any warning on its trajectory's energy.", "known_errors": ["Against 15 barriers of small molecules on Ru, Rh, Ir and NiAl, derived from measurements (three are those of functionals that match molecular beams, one of them RPBE), the mean absolute error was 0.41 eV (46% of the mean size) in rev-vdW-DF2, 0.50 (55%) in r²SCAN+rVV10, 0.35 (39%) in optB88-vdW and 0.16 (18%) in RPBE. On average rev-vdW-DF2 put the 7 from the gas 0.56 eV (77%) too low, the 5 splittings on the surface 0.29 eV (31%) too low and the 3 recombinations 0.28 eV (22%) too high. In rev-vdW-DF2, 29 differences between them of over 0.2 eV (0.87 on average) were 58% off, and 86% had the right sign. So rev-vdW-DF2 missed our pass mark (0.2 eV and 25%, with differences under 50% off and 85% right in sign). RPBE met it. Trends between faces are barely tested. No measured case had a halogen, a precursor or a large ligand, or was on Mo or a silicide.", "In all 26 whole reactions that were checked against tabulated enthalpies (of metal halides, carbonyls and RuO₄), all four methods put the way from the gaseous precursor to the film too far uphill, by a mean 1.6 to 1.9 eV a molecule (47% to 57% of the mean size). Their spread doesn't show this error, and how it's shared among the steps is unknown.", "A random 162 steps were searched again on PET-MAD alone, about three times as hard and from another seed. In rev-vdW-DF2 its top was over 0.1 eV lower (about 14% of a typical barrier) in 24, and that much higher in 11. Only 10 of the lower ones were converged saddles that lead to the products, and those were at most 0.5 eV lower.", "As a test of the program alone, VASP made r²SCAN+rVV10 single points on the same structures for 1099 steps of smaller fragments without spin. Its barriers differed from our DFT code's by a mean 0.004 eV (0.6% of their mean size), and by at most 0.03."], "outcome": "The top is a saddle that was converged on DFT's forces, with a negative curvature along its mode. DFT relaxations from its two sides gave the structures before and after it. Those could stop at 0.05 eV/Å, so either may be a shelf and no true minimum.", "reaction_energy_eV": {"rev-vdW-DF2": 0.51, "r²SCAN+rVV10": 0.55, "optB88-vdW": 0.37, "RPBE": 0.22, "range": "0.33 eV, 80% of their mean size (0.18 eV without RPBE)", "signs": "agree"}, "in_rev-vdW-DF2": {"apart": {"AlH(CH3)2*": "Al to 2 Al and 1 Ti; C to 1 Al; H to 1 Al", "TiF4*": "Ti to 4 Al and 1 Ti; F to 1 Al (×4)", "AlH(CH3)2F*": "F to 1 Al; H to 1 Al", "TiF3*": "Ti to 4 Al and 1 Ti; F to 1 Al (×3)"}, "along_the_path": {"before": {"eV_against_the_top_on_the_structures_mesh": -0.65, "parting_Ti11–F15_Å": 1.98, "forming_Al1–F15_Å": 3.63, "bonded": "Al to 2 Al and 1 Ti; H to 1 Al; Ti to 4 Al and 1 Ti; F to 1 Al (×4)"}, "top": {"eV_against_the_top_on_the_structures_mesh": 0.0, "parting_Ti11–F15_Å": 2.37, "forming_Al1–F15_Å": 2.06, "bonded": "H to 1 Al; Ti to 4 Al and 1 Ti; F to 1 Al (×4)"}, "after": {"eV_against_the_top_on_the_structures_mesh": -0.12, "parting_Ti11–F15_Å": 3.33, "forming_Al1–F15_Å": 1.84, "bonded": "H to 1 Al; Ti to 4 Al and 1 Ti; F to 1 Al (×4)"}}, "at_the_top": {"bonds_to_the_slab_Å": {"H10–Al(s)": [1.77], "Ti11–Ti(s)": [2.63], "Ti11–Al(s)": [2.84, 2.89, 2.9, 2.9], "F12–Al(s)": [1.88], "F13–Al(s)": [1.88], "F14–Al(s)": [1.92], "F15–Al(s)": [1.93]}, "own_bonds_Å": {"Al1–C2": 1.96, "Al1–C6": 1.96, "Al1–H10": 1.78, "Ti11–F12": 1.99, "Ti11–F13": 1.98, "Ti11–F14": 1.98, "Al1–F15": 2.06, "Ti11–F15": 2.37}, "bader_charge_e": -2.27, "bader_charges_e": {"Al1": 2.26, "C2": -0.71, "C6": -0.72, "Ti11": 1.24, "F12": -0.84, "F13": -0.85, "F14": -0.85, "F15": -0.97}, "work_function_eV": {"clean": 4.3, "with_it": 4.34}, "d_band_centre_of_the_bonded_atoms_when_clean_eV": 1.23, "largest_move_of_a_slab_atom_Å": 0.26, "wavenumbers_cm-1": "90i 40 56 82 97 110 116 124 143 146 148 159 169 190 207 214 250 267 299 311 331 415 437 481 519 544 592 632 675 695 700 704 1177 1183 1391 1394 1399 1406 1476 2922 2928 2993 2997 3003 3009", "structure_Å": "Al1 0.00 0.00 2.66; C2 1.74 0.02 3.54; H3 1.93 -0.88 4.14; H4 2.58 0.12 2.83; H5 1.79 0.89 4.22; C6 -1.81 -0.08 3.39; H7 -2.58 0.12 2.63; H8 -1.93 0.68 4.18; H9 -2.03 -1.06 3.84; H10 0.07 1.54 1.78; Ti11 1.29 -3.87 1.37; F12 2.56 -5.33 1.82; F13 2.63 -2.47 1.80; F14 -0.09 -5.21 1.84; F15 0.08 -1.90 1.86; Al(s) -0.08 2.34 0.21; Ti(s) 1.28 -3.92 -1.26; Al(s) -0.14 -6.04 0.11; Al(s) 2.74 -1.81 0.05; Al(s) 2.69 -6.07 0.10; Al(s) -0.13 -1.78 -0.05"}}, "doubts": ["Some of these results are doubtful; see the notes after them."], "notes_on_the_results": {"doubts": ["TiF3* has a moment in r²SCAN+rVV10 that differs from rev-vdW-DF2's by over 2 μB, so that energy may include the slab's own magnetism."]}, "run_times": ["a search for a fragment's poses with the learned potential PET-MAD (94 atoms): 1,845 s on 16 vCPUs (Intel Xeon).", "a search for a step's saddles with the learned potential PET-MAD (99 atoms): 1,869 s on 16 vCPUs (Intel Xeon).", "rev-vdW-DF2 search for a saddle and its ends in our DFT code, with the learned potential PET-MAD choosing the steps, 2 runs (99 atoms): 419 to 7,372 s each on 16 vCPUs (AMD EPYC, Intel Xeon).", "rev-vdW-DF2 relaxation of a slab in our DFT code (84 atoms): 22 s on 16 vCPUs (AMD EPYC).", "rev-vdW-DF2 single point on a slab in our DFT code, with a search for lower electronic states, 3 runs (84 to 99 atoms): 16 to 228 s each on 16 vCPUs (AMD EPYC).", "r²SCAN+rVV10 single point on a slab in our DFT code, with a search for lower electronic states, 2 runs (84 to 99 atoms): 87 to 108 s each on 16 vCPUs (AMD EPYC).", "optB88-vdW single point on a slab in our DFT code, with a search for lower electronic states, 2 runs (84 to 99 atoms): 23 to 59 s each on 16 vCPUs (AMD EPYC).", "RPBE single point on a slab in our DFT code, with a search for lower electronic states, 2 runs (84 to 99 atoms): 21 to 63 s each on 16 vCPUs (AMD EPYC, Intel Xeon).", "searches for saddles and their ends with a learned potential, and not DFT (99 atoms): 36 s on one shared H100.", "rev-vdW-DF2 force constants of an adsorbate by finite differences in our DFT code, 3 runs (99 atoms): 474 to 1,034 s each on 16 vCPUs (AMD EPYC, Intel Xeon)."]}